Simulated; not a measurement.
{"formula": "Ca(VO)2(PO4)2·4H2O", "space_group": "P1", "property": "refractive index and optical absorption", "method": {"name": "r²SCAN+U by independent particles, moved to HSE06's gap, without excitons, local fields, phonons or spin–orbit coupling", "program": "dft", "known_error": "We have no test on magnets, and in our tests on 54 other crystals with direct gaps over 1.2 eV, it missed the refractive index measured below the gap by 3% on average."}, "notes": ["In a magnet one shift for all transitions is crude, and those within an ion's own shell, which colour many such crystals, are missing.", "The onsets share the error of HSE06's gap. In our tests on seven magnetic oxides of Ti or V, HSE06's gap was 0.9 to 2.2 eV wider than the measured one.", "Coordinates of k are in the reciprocal axes of the conventional cell.", "The remaining notes are on the crystal's structure and ground state.", "r²SCAN+U can choose the wrong magnetic order, or give one to a crystal that really has none.", "A U can give moments to a compound with one d electron that really has none, as it does the metal SrVO₃, and VO₂, whose ions really pair."], "caution": "Some of these results are doubtful; see the notes after them.", "structure": {"cell": {"a": 6.343, "b": 6.34, "c": 6.599, "alpha": 107.06, "beta": 94.07, "gamma": 89.69}, "sites": [["Ca", "1a", -0.0139, -0.0087, -0.0114], ["V", "1a", 0.2022, 0.5293, 0.6233], ["V", "1a", 0.6919, 0.9619, 0.4438], ["H", "1a", 0.105, 0.5558, 0.0434], ["H", "1a", 0.2954, 0.7223, 0.1273], ["H", "1a", 0.3349, 0.213, 0.9181], ["H", "1a", 0.3435, 0.2817, 1.1697], ["H", "1a", 0.6017, 0.751, 0.9455], ["H", "1a", 0.5429, 0.9937, 0.0551], ["H", "1a", 0.8158, 0.4645, 0.1584], ["H", "1a", 0.832, 0.3973, 0.9085], ["P", "1a", 0.1925, 0.9972, 0.5222], ["P", "1a", 0.693, 0.4976, 0.5391], ["O", "1a", 0.1684, 0.8551, 0.6732], ["O", "1a", 0.196, 0.4569, 0.3707], ["O", "1a", 0.1979, 0.6583, 0.0023], ["O", "1a", 0.2219, 0.234, 0.6719], ["O", "1a", 0.3417, 0.1561, 0.0416], ["O", "1a", 0.381, 0.9239, 0.3871], ["O", "1a", 0.514, 0.5717, 0.691], ["O", "1a", 0.6488, 0.8797, 0.0658], ["O", "1a", 0.6643, 0.2572, 0.404], ["O", "1a", 0.702, 0.6322, 0.3789], ["O", "1a", 0.7367, 0.0217, 0.6969], ["O", "1a", 0.893, 0.3737, 0.0393], ["O", "1a", 0.8966, 0.5358, 0.6895], ["O", "1a", 0.9959, 0.9732, 0.3638]], "relaxed_in": "r²SCAN+U (U = 1 eV on V)", "starting_structure": "a measured one from the Crystallography Open Database"}, "values": {"refractive_index_at_long_wavelengths": 1.71, "electronic_permittivity": 2.91, "refractive_index_at_589_nm": 1.73, "refractive_index_at_589_nm_by_polarisation": {"at 29° from a": 1.68, "at 29° from b": 1.68, "nearly perpendicular to the ab plane": 1.82}, "birefringence_at_long_wavelengths": 0.137, "birefringence_at_589_nm": 0.143, "abbe_number": 48, "onset_of_direct_absorption_at_1_per_μm_eV": 3.99, "onset_above_band_gap_eV": 0.22, "onset_of_direct_absorption_at_10_per_μm_eV": 6.54, "direct_absorption_at_589_nm_per_μm": 0, "efficiency_of_an_ideal_solar_cell_0.5_μm_thick_by_direct_absorption_percent": 0.0}, "ground_state": {"method": "r²SCAN+U", "program": "dft", "energy_above_hull_meV_per_atom": 0, "magnetic_order": "ferromagnetic", "kind_of_order_is_decided_in_this_method": false}, "notes_on_the_results": {"notes": ["Every transition is moved up by 1.70 eV, which makes the least direct gap 3.90 eV, as in HSE06. The band gap in HSE06 is 3.76 eV, and without phonons nothing is absorbed between the two.", "The transition across r²SCAN+U's least direct gap, at a point near k = (−0.02, 0.22, 0.02), is forbidden or nearly so: its Kane energy 2|p|²/m is under 0.01 eV. No transition at that point up to 3.0 eV higher has a mean Kane energy of 1 eV.", "Some polarisation reaches 1 per μm at 3.91 eV, but from 4.43 to 5.44 eV none does, and only at 5.70 eV do they all. The first polarisation lies at 31° from a and the last at 24° from c, 83° apart. In between, the strongest absorption falls back to 0.00 per μm, at 4.60 eV.", "Up to 11 eV, the mean ε₂, smoothed, has peaks of 3.0 at 7.7 eV, 2.5 at 8.8 eV and 2.4 at 10.2 eV.", "A weaker band lies below the main absorption, and the onset at 1 per μm may be either's.", "The remaining notes are on the crystal's structure and ground state.", "The magnetic order is undecided, since the lowest states are too close to rank with confidence."]}, "run_times": {"this_property": ["HSE06 single point with band energies (27 atoms, 36 k-points, bands at 8 k-points, spin-polarised): 1.9 min on 16 vCPUs (AMD EPYC).", "r²SCAN+U single point with independent-particle optics, 2 runs (27 atoms, 180 k-points, spin-polarised): 1.9 min (1 k-point for the optics, 50 empty bands) and 39 min (79 empty bands) on 16 vCPUs (AMD EPYC).", "Together these used 11 vCPU-hours."]}}